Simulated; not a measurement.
{"material": "amorphous Hf₈₀Ti₁₃Ta₇ oxide", "family": "optical oxide films and glasses", "design": {"base": "Hf", "second": "Ti", "second_percent": 13, "third": "Ta", "third_percent": 7, "fourth": null, "fourth_percent": 0}, "nominal_atomic_percent": {"Hf": 26.36, "O": 67.05, "Ta": 2.31, "Ti": 4.28}, "method": "One cell of this glass, which learned potentials quenched from the melt and DFT then relaxed. One cell's values scatter about the glass's. Springs kept the hot anions from pairing. So fast a quench leaves more disorder than a real glass has, and the composition may really crystallise or unmix. VASP then calculated the cells in r²SCAN+rVV10 at one k-point, without spin. A cell counts as relaxed if no force is over 0.15 eV/Å. A learned potential proposes how the ions follow a strain or a field, and directions in which it slides are pinned. That can leave one cell's modulus a fifth too high. The moduli are Voigt's averages, an upper bound. Neighbours are counted within 1.32 times the cation's usual distance to its three nearest anions, and their means are over the cations. The mean bond length averages each kind of bond's median. The formation energy is from the elements' crystals and molecules, whose runs had their own cutoff and k-meshes, with no correction. The electrons' responses are plain r²SCAN's. The spectrum is of independent electrons on a finer mesh, with the empty bands raised by HSE06's shift. Tauc's line is fitted where α is 30,000 to 200,000 per cm, and no gap is given where it ends well below the cells' lowest transitions. The index is at 633 nm, from ε∞ in a finite field, with that spectrum's dispersion.", "check_against_measurements": {"summary": "Against measurements on dense films and bulk glasses of oxides and oxynitrides, this method's mean error, and its root-mean-square error in a change, were: density 1% low and 5% (45 cases); Young's modulus 18% low and 21% (29 cases); index 1% high and 3% (34 cases); dielectric constant κ 3% low and 37% (76 cases); Tauc gap 13% low and 23% (31 cases, and 1 with no value). Over amorphous materials of all sorts, they were 1% high and 2% for 50 bond lengths, and 1% high and 13% for 53 coordination numbers. No formation energy or thermal conductivity was compared.", "properties": {"density": {"bar": "met", "least_change_taken_as_resolved": "12%"}, "Young's modulus": {"bar": "missed, with an error in a change of 21% (23% among films), against a bar of 11% and 64% for predicting no change", "least_change_taken_as_resolved": "26%"}, "refractive index": {"bar": "missed, with an error in a change of 4.1% among films, against a bar of 3.5% and 19% for predicting no change", "least_change_taken_as_resolved": "7%"}, "dielectric constant κ": {"bar": "missed, with an error in a change of 37% (45% among films), against a bar of 15% and 90% for predicting no change", "least_change_taken_as_resolved": "57%"}, "Tauc gap": {"bar": "missed, with an error in a change of 23%, against a bar of 9% and 39% for predicting no change", "least_change_taken_as_resolved": "26%"}, "mean bond length": {"bar": "missed, with an error in a change of 2.7% among films, against a bar of 2% and 22% for predicting no change", "least_change_taken_as_resolved": "4%"}, "mean coordination number": {"bar": "missed, with an error in a change of 13% (15% among films), against a bar of 10% and 69% for predicting no change", "least_change_taken_as_resolved": "17%"}}}, "atoms_in_the_cell": {"Hf": 26, "O": 65, "Ta": 2, "Ti": 4}, "density_g_per_cm3": 8.469, "youngs_modulus_gpa": 135.366, "mean_coordination": 6.094, "mean_bond_length_angstrom": 2.063, "formation_energy_ev_per_atom": -3.633, "static_dielectric_constant": 17.659, "refractive_index": 2.103, "tauc_gap_ev": 4.241, "bulk_modulus_gpa": 134.887, "shear_modulus_gpa": 50.785, "electronic_dielectric_constant": 4.28, "hse06_gap_between_levels_at_gamma_ev": 4.587, "failures": [], "structure_from_the_learned_potential": {"cubic_cell_side_angstrom": 10.727, "positions_angstrom": {"Hf": [[6.725, 8.572, 2.488], [2.309, 9.742, 7.772], [6.226, 2.118, 4.559], [2.077, 5.288, 7.795], [10.597, 0.898, 9.555], [3.127, 2.371, 6.001], [0.894, 2.732, 3.458], [8.222, 0.522, 6.773], [10.329, 5.279, 5.596], [5.694, 5.423, 4.027], [0.87, 10.274, 4.602], [5.072, 6.419, 9.89], [1.179, 0.191, 1.477], [5.259, 9.881, 5.591], [3.326, 1.978, 9.298], [9.429, 3.717, 8.477], [3.587, 8.834, 2.202], [8.05, 7.569, 5.849], [9.854, 7.199, 2.914], [0.77, 4.235, 0.397], [3.706, 3.176, 1.676], [6.46, 0.986, 1.457], [2.477, 5.659, 4.035], [6.621, 4.132, 7.041], [1.701, 7.443, 10.605], [8.612, 3.561, 2.519]], "O": [[5.797, 8.268, 9.3], [8.625, 9.185, 7.178], [7.423, 3.767, 8.949], [5.197, 2.619, 8.602], [0.211, 2.886, 9.651], [5.361, 9.647, 1.319], [1.615, 5.981, 5.99], [3.655, 7.274, 0.339], [8.6, 4.622, 6.8], [6.306, 10.632, 7.48], [7.308, 2.791, 0.9], [0.272, 4.359, 7.36], [8.849, 5.435, 1.855], [1.834, 4.337, 2.227], [4.16, 4.579, 3.097], [5.051, 9.079, 3.791], [7.777, 10.296, 2.102], [10.166, 0.076, 0.498], [10.362, 9.102, 3.38], [3.612, 6.623, 8.23], [6.216, 8.242, 6.383], [8.863, 6.312, 4.484], [7.033, 0.159, 4.96], [9.479, 7.768, 9.503], [0.506, 6.076, 3.821], [1.536, 5.599, 9.731], [4.764, 1.912, 0.275], [5.174, 1.9, 2.772], [1.59, 1.392, 5.013], [1.299, 9.201, 6.164], [2.95, 3.527, 7.728], [5.739, 5.677, 8.063], [6.082, 6.726, 2.648], [7.05, 6.288, 10.431], [10.619, 0.842, 3.089], [6.994, 3.943, 3.775], [3.938, 10.557, 9.238], [4.526, 1.035, 5.369], [1.771, 0.838, 10.281], [2.02, 9.203, 0.846], [0.161, 10.23, 8.193], [2.293, 1.799, 2.168], [9.665, 4.974, 10.091], [9.149, 1.652, 8.204], [5.041, 4.54, 0.095], [2.179, 3.713, 4.786], [7.979, 8.701, 4.152], [2.562, 1.056, 7.533], [9.887, 7.055, 6.758], [9.625, 0.2, 5.353], [9.962, 3.672, 4.225], [5.092, 3.558, 5.639], [8.447, 7.89, 1.491], [7.341, 2.312, 6.302], [4.146, 6.261, 5.296], [1.378, 8.171, 8.772], [3.914, 8.955, 6.82], [7.93, 1.675, 3.224], [0.195, 6.754, 1.063], [2.604, 3.361, 10.645], [2.898, 7.226, 2.947], [6.87, 0.395, 10.231], [6.601, 5.95, 5.828], [2.317, 10.057, 3.188], [10.38, 3.043, 1.659]], "Ta": [[5.734, 10.098, 9.185], [8.785, 6.532, 0.133]], "Ti": [[6.086, 3.206, 10.138], [8.797, 10.676, 3.636], [10.178, 8.444, 7.987], [4.916, 6.934, 6.816]]}}, "structure_relaxed_by_dft": {"cubic_cell_side_angstrom": 10.692, "positions_angstrom": {"Hf": [[6.7, 8.55, 2.459], [2.313, 9.718, 7.772], [6.21, 2.101, 4.539], [2.062, 5.295, 7.78], [10.545, 0.888, 9.517], [3.12, 2.381, 5.987], [0.896, 2.719, 3.456], [8.18, 0.507, 6.748], [10.302, 5.223, 5.579], [5.67, 5.405, 4.034], [0.88, 10.232, 4.593], [5.042, 6.397, 9.87], [1.175, 0.201, 1.462], [5.237, 9.852, 5.561], [3.312, 1.988, 9.266], [9.405, 3.696, 8.454], [3.58, 8.805, 2.151], [8.029, 7.515, 5.842], [9.779, 7.168, 2.929], [0.764, 4.209, 0.404], [3.706, 3.182, 1.668], [6.457, 0.997, 1.441], [2.456, 5.658, 4.03], [6.586, 4.104, 7.028], [1.669, 7.421, 10.583], [8.581, 3.55, 2.522]], "O": [[5.777, 8.226, 9.247], [8.61, 9.145, 7.144], [7.409, 3.756, 8.932], [5.189, 2.631, 8.554], [0.207, 2.865, 9.626], [5.361, 9.614, 1.214], [1.606, 5.989, 5.973], [3.635, 7.268, 0.353], [8.573, 4.586, 6.777], [6.283, 10.577, 7.484], [7.288, 2.809, 0.906], [0.287, 4.332, 7.345], [8.816, 5.423, 1.866], [1.828, 4.331, 2.23], [4.142, 4.571, 3.095], [5.04, 9.093, 3.726], [7.752, 10.266, 2.106], [10.117, 0.074, 0.499], [10.322, 9.085, 3.373], [3.593, 6.622, 8.223], [6.2, 8.222, 6.326], [8.816, 6.246, 4.488], [7.018, 0.131, 4.947], [9.473, 7.734, 9.467], [0.485, 6.051, 3.804], [1.529, 5.578, 9.72], [4.754, 1.903, 0.257], [5.158, 1.912, 2.747], [1.596, 1.383, 4.99], [1.31, 9.16, 6.153], [2.951, 3.542, 7.715], [5.688, 5.634, 8.057], [6.053, 6.704, 2.64], [7.024, 6.257, 10.387], [10.582, 0.837, 3.084], [6.969, 3.929, 3.774], [3.921, 10.526, 9.2], [4.52, 1.039, 5.356], [1.761, 0.831, 10.225], [2.009, 9.185, 0.815], [0.183, 10.191, 8.156], [2.285, 1.802, 2.15], [9.635, 4.941, 10.074], [9.109, 1.637, 8.169], [5.005, 4.522, 0.114], [2.146, 3.72, 4.794], [7.974, 8.62, 4.116], [2.548, 1.069, 7.505], [9.866, 7.009, 6.738], [9.599, 0.195, 5.336], [9.919, 3.633, 4.223], [5.068, 3.561, 5.61], [8.413, 7.877, 1.475], [7.305, 2.297, 6.28], [4.13, 6.256, 5.291], [1.389, 8.129, 8.736], [3.898, 8.928, 6.788], [7.899, 1.666, 3.21], [0.165, 6.754, 1.073], [2.59, 3.348, 10.611], [2.895, 7.215, 2.934], [6.897, 0.443, 10.188], [6.576, 5.92, 5.842], [2.3, 10.023, 3.153], [10.346, 3.015, 1.664]], "Ta": [[5.722, 10.065, 9.209], [8.768, 6.513, 0.129]], "Ti": [[6.073, 3.21, 10.099], [8.802, 10.627, 3.617], [10.167, 8.405, 7.939], [4.903, 6.925, 6.804]]}}, "run_times": ["melt and quench on the learned potential PET-MAD-S 1.6 (with VASP's single points, to correct its pressure), 6 runs (97 to 101 atoms): 3,005 to 5,341 s each on 4 vCPUs (Intel Xeon).", "r²SCAN+rVV10 relaxation in VASP, 6 runs (97 to 101 atoms): 951 to 4,821 s each on 16 vCPUs (AMD EPYC, Intel Xeon).", "r²SCAN response to a field in VASP, 4 runs (97 to 100 atoms): 890 to 2,576 s each on 16 vCPUs (AMD EPYC, Intel Xeon).", "r²SCAN+rVV10 force constants in VASP, 4 runs (97 to 100 atoms): 530 to 1,018 s each on 16 vCPUs (AMD EPYC, Intel Xeon).", "r²SCAN+rVV10 elastic constants in VASP, 6 runs (97 to 101 atoms): 1,431 to 1,927 s each on 16 vCPUs (AMD EPYC, Intel Xeon).", "HSE06 levels in VASP, 4 runs (97 to 100 atoms): 167 to 371 s each on 16 vCPUs (AMD EPYC, Intel Xeon).", "r²SCAN optical spectrum in VASP, 4 runs (97 to 100 atoms): 557 to 1,183 s each on 16 vCPUs (AMD EPYC)."]}